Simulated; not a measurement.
{"formula": "LiHfNiAl", "space_group": "F-43m", "property": "spin–orbit splittings at the band edges", "method": {"name": "r²SCAN with spin–orbit coupling", "program": "dft", "known_error": "In our tests on 11 semiconductors with no atom heavier than tellurium, r²SCAN's split-off energies were typically 5% under the measured ones (in Carrier and Wei, arXiv:cond-mat/0403409), while its gaps are usually too narrow, and its spin splittings have had only one test against measurement (Sakano et al., arXiv:1205.3005)."}, "notes": ["The bands, and so the gap, were made self-consistent with spin–orbit coupling, with no atom moved.", "Coordinates of k are in the reciprocal axes of the conventional cell.", "The remaining notes are on the crystal's structure and ground state.", "In an intermetallic compound, boride, carbide or silicide of a transition metal, the gap in r²SCAN can be too wide as well as too narrow."], "structure": {"cell": {"a": 6.08}, "sites": [["Li", "4a", 0, 0, 0], ["Hf", "4c", 0.25, 0.25, 0.25], ["Ni", "4b", 0.5, 0.5, 0.5], ["Al", "4d", 0.75, 0.75, 0.75]], "relaxed_in": "r²SCAN", "starting_structure": "a calculated one from the Alexandria database"}, "values": {"r²SCAN_gap_without_the_coupling_eV": 0.88, "r²SCAN_gap_with_the_coupling_eV": 0.83, "valence_top_at": "near k = (0.38, 0.37, 0.01)", "conduction_bottom_at": "X", "valence_spin_splitting_meV": 91, "conduction_spin_splitting_meV": 0, "conduction_spin_splitting_coefficient_α_eV_Å": 0.12}, "ground_state": {"method": "r²SCAN", "program": "dft", "energy_above_hull_meV_per_atom": 6, "magnetic_order": "none"}, "notes_on_the_results": {"notes": ["Without the coupling, neither edge is a threefold level that lies clear of the other bands, so no split-off energy is given.", "Spins at the valence edge: the band's two branches lie 91 meV apart. The edge is a valley away from the k-points at which time reversal makes them meet, so it has no linear coefficient. Of such points the band comes nearest to the edge at L, 192 meV lower, near which its branches part by 2αk, with α of 0.13 eV Å across [1 1 1] and next to nothing along it.", "Spins at the conduction edge: the band's two branches lie within 1 meV of each other. Near X they part by 2αk, with a linear coefficient α of 0.12 eV Å across [1 0 0] and next to nothing along it. The spins turn the opposite way to k as k goes round the point, in Dresselhaus's pattern. Their component along any one axis makes up at most 50% of their squared length, with each direction of k weighted by its splitting squared. The points that are equivalent to it, or nearly, have other axes, and over them all the share is 33%. Rashba's pattern makes up 0% of the spins' squared length, with the same weights."]}, "run_times": {"this_property": ["r²SCAN+SOC single point with band energies (4 atoms, 7×7×7 k-mesh, with a search for the band edges over many further k-points): 18 s on 4 vCPUs (Intel Xeon)."]}}